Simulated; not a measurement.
{"formula": "Sr2InSi2", "space_group": "Cmmm", "property": "relaxed structure and formation energy", "method": {"name": "r²SCAN", "program": "dft", "known_error": "On alloys and other crystals with few anions or none in our tests, it missed measured formation enthalpies by 0.05 eV per atom and volumes by 1.5% on average. Its competing phases and elements may have used any of our builds. Put on one zero, their energies agreed within 0.13 meV per atom in nine of ten, but about one magnetic run in fifty ended in another state."}, "notes": ["A learned potential took the relaxation's first steps, and DFT finished it. No distortion of lower symmetry was looked for, except any that an order of spins or orbitals brings, so the crystal may be unstable against one.", "The hull is built from a list of measured and predicted phases of these elements, in the same method. Most of those were relaxed by a learned potential and then loosely by DFT, which in a few left the potential's cell as it was.", "The states at the Fermi level are averaged over about 0.1 eV.", "The formation energy is relative to fcc Sr (ferromagnetic in r²SCAN, unlike the real metal; the moments lower that metal by about 8 meV per Sr atom), tetragonal In and diamond Si.", "Our list of phases has no other structure of this formula, so none was compared."], "structure": {"cell": {"a": 3.92, "b": 15.062, "c": 4.634}, "sites": [["Sr", "4i", 0, 0.1307, 0], ["In", "2c", 0.5, 0, 0.5], ["Si", "4j", 0, 0.2954, 0.5]], "relaxed_in": "r²SCAN", "before_relaxation": {"source": "a calculated one from the Alexandria database", "space_group": "Cmmm", "cell": {"a": 3.915, "b": 15.072, "c": 4.673}, "sites": [["Sr", "4i", 0, 0.1313, 0], ["In", "2c", 0.5, 0, 0.5], ["Si", "4j", 0, 0.296, 0.5]]}}, "values": {"formation_energy_eV_per_atom": -0.484, "energy_above_hull_meV_per_atom": 49, "cohesive_energy_eV_per_atom": 3.55, "band_gap_eV": 0.0, "states_at_fermi_level_per_eV_per_atom": 0.4, "unenhanced_sommerfeld_coefficient_mJ_per_K2_per_mol_of_atoms": 0.93, "density_g_per_cm3": 4.2, "volume_Å3_per_atom": 27.36, "magnetic_order": "none", "dimensions_of_bonding": 3, "is_polar": false, "nearest_neighbours_Å": {"Si–Si": 2.39, "In–Si": 3.08, "Sr–Si": 3.23}, "neighbours": {"Sr": "6 Si (4 at 3.23 and 2 at 3.39 Å), 4 In at 3.62 Å and 3 Sr (2 at 3.92 and 1 at 3.94 Å)", "In": "2 Si at 3.08 Å (180° apart) and 8 Sr at 3.62 Å", "Si": "2 Si at 2.39 Å (110° apart), 1 In at 3.08 Å and 6 Sr (4 at 3.23 and 2 at 3.39 Å)"}, "shortest_distances_of_other_pairs_Å": {"In–In": 3.92}, "lowest_mixture_of_other_formulas": [{"formula": "SrSi", "space_group": "Cmcm", "share_of_atoms": 0.4, "formation_energy_eV_per_atom": -0.547, "structure_is_from": "the Materials Project"}, {"formula": "SrIn2", "space_group": "P6_3/mmc", "share_of_atoms": 0.3, "formation_energy_eV_per_atom": -0.621, "structure_is_from": "the Materials Project"}, {"formula": "SrSi2", "space_group": "P4_132", "share_of_atoms": 0.3, "formation_energy_eV_per_atom": -0.424, "structure_is_from": "the Materials Project"}], "energy_above_that_mixture_meV_per_atom": 49}, "notes_on_the_results": {"notes": ["No moments survive from a start with parallel spins."]}, "run_times": {"relaxation_and_ground_state": ["The learned potential PET-MAD, first guess at the structure, which DFT may not use (5 atoms): 15 s on 4 vCPUs (AMD EPYC).", "r²SCAN single point, 4 runs (5 atoms): from 5 s (216 k-points, light settings) to 14 s (720 k-points) on 4 vCPUs (AMD EPYC), summing to 37 s.", "r²SCAN relaxation (5 atoms, 280 k-points, 6 steps): 16 s on 4 vCPUs (AMD EPYC).", "r²SCAN single point with band energies (5 atoms, 336 k-points, bands at 284 k-points): 16 s on 4 vCPUs (AMD EPYC).", "Together these used 5.6 vCPU-minutes."]}}